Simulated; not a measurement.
{"formula": "Ga4GeSb2Te", "space_group": "I-42m", "property": "piezoelectric response", "method": {"name": "r²SCAN+rVV10, from the Berry phases and stresses of strained cells, the Born charges and the vibrations at Γ, at 0 K, with the response to a field in r²SCAN", "program": "dft", "known_error": "In our tests of r²SCAN on three crystals like wurtzite, d₃₃ was 2 to 20% from the measured one, and a soft crystal's coefficients, or those whose electrons' and atoms' parts largely cancel, can be much further off."}, "notes": ["The coefficients are the independent ones of one domain, in Voigt's notation, with x along a and y in the plane of a and b. e is for a held strain, and d for a free crystal.", "The remaining notes are on the crystal's structure and ground state.", "The ground state's two gaps alone don't show whether spin–orbit coupling has inverted the bands.", "Without spin–orbit coupling, a narrow gap in r²SCAN+rVV10 of a compound of Sb, Te, Hg or Tl can be too wide as well as too narrow.", "With spin–orbit coupling a gap in r²SCAN+rVV10 is usually too narrow, unless the bands are inverted, so it needn't be nearer the real one than the gap without."], "caution": "Some of these results are doubtful; see the notes after them.", "structure": {"cell": {"a": 6.023, "c": 12.047}, "sites": [["Ga", "8i", 0.228, 0.228, 0.1222], ["Ge", "2a", 0, 0, 0], ["Sb", "4d", 0, 0.5, 0.25], ["Te", "2b", 0, 0, 0.5]], "relaxed_in": "r²SCAN+rVV10", "starting_structure": "a calculated one, made by putting other elements into a structure from the Materials Project or the Crystallography Open Database and relaxing it with the learned potential PET-OMat"}, "values": {"largest_longitudinal_e_C_per_m2": 0.33, "largest_longitudinal_d_pC_per_N": 3.9, "largest_shear_d_pC_per_N": 7.0, "size_of_hydrostatic_d_pC_per_N": 0.0, "largest_longitudinal_g_mV_m_per_N": 26.3, "largest_thickness_coupling_k2_percent": 0.7, "largest_shear_thickness_coupling_k2_percent": 1.4, "largest_clamped_film_e31f_C_per_m2": 0.3, "largest_harvesting_figure_GPa": 0.6, "e_C_per_m2": {"e14": 0.28, "e36": 0.3}, "d_pC_per_N": {"d14": 6.5, "d36": 7.0}, "elastic_constants_GPa": {"C11": 87.0, "C12": 40.0, "C13": 39.5, "C33": 88.4, "C44": 43.2, "C66": 43.2}}, "ground_state": {"method": "r²SCAN+rVV10", "program": "dft", "energy_above_hull_meV_per_atom": 5, "magnetic_order": "none"}, "notes_on_the_results": {"notes": ["The longitudinal e is largest in size along (x, y, z) = (0.58, 0.58, 0.58), at +0.33 C/m². Of that, +0.83 comes from the electrons with the atoms held, and −0.50 from the atoms' shifts.", "A plate's most nearly longitudinal thickness vibration has a coupling k² of up to 0.7%, with the plate's normal along (x, y, z) = (0.58, 0.58, 0.58). Along it, the static permittivity with the cell held is 16.4, and the stiffness against stretching is 113 GPa. A shear thickness vibration's k² is up to 1.4%, with the normal along (x, y, z) = (0.70, 0.00, 0.71).", "In a film that its substrate holds in the plane, the transverse coefficient e₃₁,f, which is the charge on its faces for a stretch in the plane, is up to 0.30 C/m² in size, with the film's normal along c. The harvesting figure e₃₁,f²/ε is up to 0.6 GPa, with the normal along c, where the film's relative permittivity is 16.2.", "In size, the largest longitudinal d is 3.9 pC/N, along (x, y, z) = (0.58, 0.58, 0.58). The largest voltage coefficient g of a plate with electrodes on its faces, which is d over the free crystal's permittivity, both along its normal, is 26.3 mV m/N, along (x, y, z) = (0.58, 0.58, 0.58). The largest shear coefficient of any cut is 7.0 pC/N in size, with the field along c, and the shear in the plane normal to the field. The crystal isn't polar, so an equal pressure on all sides gives no polarisation.", "The electrons' and the atoms' parts largely cancel, so e and the figures that follow from it are rough.", "Spin–orbit coupling may invert the bands, and these values, which leave it out, could then be far off."]}, "run_times": {"this_property": ["r²SCAN+rVV10 finite-difference Γ-point phonons with their ground state (8 atoms, 200 k-points): 3.8 min on 16 vCPUs (AMD EPYC).", "r²SCAN DFPT permittivity and Born charges with their ground state (8 atoms, 200 k-points, 4,320-point k-mesh for the field's response in a reduced basis): 49 min on 32 vCPUs (Intel Xeon).", "r²SCAN+rVV10 single point with Berry-phase polarisation (8 atoms, 8×8×8 k-mesh): 1.7 min on 4 vCPUs (AMD EPYC).", "r²SCAN+rVV10 single point with Berry-phase polarisation, 4 runs (8 atoms, 8×8×8 k-mesh): 75 s to 1.7 min each on 16 vCPUs (Intel Xeon), summing to 5.5 min.", "Together these used 29 vCPU-hours."]}}